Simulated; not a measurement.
{"formula": "Y2Pd4Ga3", "space_group": "Cmce", "property": "Bader charges", "method": {"name": "r²SCAN, with Bader's analysis of the density", "program": "our DFT code", "known_error": "In our tests on over 100 crystals, our DFT code's and VASP's mean charges of an element differed by 0.01 e in the median, and by about 0.3 e at most, in perchlorates, where our DFT code's match a calculation with all the electrons."}, "notes": ["Sites are numbered by element in the order of the structure's list, and are given only where an element's atoms differ by 0.05 e or more.", "A Bader charge is not an oxidation state: in a salt it's usually smaller, and in an alloy it also counts how the atoms share the space.", "Our own script averages the atoms' charges, and gives any maximum of the density on a bond between two like atoms of a non-metal or metalloid to those atoms.", "Electrons between the atoms, as in an electride, count as an atom's unless the density has a maximum there."], "structure": {"cell": {"a": 5.547, "b": 15.17, "c": 7.618}, "sites": [["Y", "8f", 0, 0.1095, 0.4162], ["Pd", "8e", 0.25, 0.4386, 0.25], ["Pd", "8f", 0, 0.1823, 0.0183], ["Ga", "4a", 0, 0, 0], ["Ga", "8e", 0.25, 0.2687, 0.25]], "relaxed_in": "r²SCAN", "starting_structure": "a calculated one from the Alexandria database"}, "values": {"mean_charges_e": {"Y": 1.74, "Pd": -0.97, "Ga": 0.13}, "charges_of_unlike_sites_e": {"Pd1": -0.93, "Pd2": -1.01}, "mean_basin_volumes_Å3": {"Y": 15.3, "Pd": 21.0, "Ga": 15.2}}, "ground_state": {"method": "r²SCAN", "program": "our DFT code", "energy_above_hull_meV_per_atom": 0, "magnetic_order": "none"}, "run_times": {"this_property": ["Our DFT code, r²SCAN single point with Bader charges (18 atoms, 320 k-points): 25 s on 16 vCPUs (AMD EPYC)."]}}